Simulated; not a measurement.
{"formula": "W2MoTe2Se4", "space_group": "P-6m2", "property": "Bader charges", "method": {"name": "r²SCAN+rVV10, with Bader's analysis of the density", "program": "our DFT code", "known_error": "In our tests on over 100 crystals, our DFT code's and VASP's mean charges of an element differed by 0.01 e in the median, and by about 0.3 e at most, in perchlorates, where our DFT code's match a calculation with all the electrons."}, "notes": ["A Bader charge is not an oxidation state: in a salt it's usually smaller, and in an alloy it also counts how the atoms share the space.", "Our own script averages the atoms' charges, and gives any maximum of the density on a bond between two like atoms of a non-metal or metalloid to those atoms.", "The values leave out spin–orbit coupling.", "The remaining notes are on the crystal's structure and ground state.", "Without spin–orbit coupling, a narrow gap in r²SCAN+rVV10 of a compound of Sb, Te, Hg or Tl can be too wide as well as too narrow."], "structure": {"cell": {"a": 3.372, "c": 20.915}, "sites": [["W", "2g", 0, 0, 0.3295], ["Mo", "1c", "1/3", "2/3", 0], ["Te", "2g", 0, 0, 0.089], ["Se", "2h", "1/3", "2/3", 0.251], ["Se", "2h", "1/3", "2/3", 0.4079]], "relaxed_in": "r²SCAN+rVV10", "starting_structure": "a calculated one from the Alexandria database"}, "values": {"mean_charges_e": {"W": 1.2, "Mo": 0.62, "Te": -0.3, "Se": -0.6}, "mean_basin_volumes_Å3": {"W": 14.6, "Mo": 15.4, "Te": 28.2, "Se": 26.2}}, "ground_state": {"method": "r²SCAN+rVV10", "program": "our DFT code", "energy_above_hull_meV_per_atom": 40, "magnetic_order": "none"}, "repeats": [{"of": "Bader's analysis", "report": ["The program critic2 divided VASP's r²SCAN+rVV10 density of our DFT code's structure among the atoms by Bader's method.", "Bader charges, in e, as each element's mean: W +1.16, Mo +0.58, Te −0.28 and Se −0.59."]}], "run_times": {"this_property": ["Our DFT code, r²SCAN+rVV10 single point with Bader charges (9 atoms, 242 k-points): 38 s on 4 vCPUs (AMD EPYC)."]}}